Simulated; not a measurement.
{"formula": "RbIn(PO4)(OH)", "space_group": "P4_32_12", "property": "relaxed structure and formation energy", "method": {"name": "r²SCAN", "program": "dft", "known_error": "On oxides and halides in our tests, it missed measured formation enthalpies by 0.07 eV per atom and volumes by 1% on average. Its competing phases and elements may have used any of our builds. Put on one zero, their energies agreed within 0.13 meV per atom in nine of ten, but about one magnetic run in fifty ended in another state."}, "notes": ["A learned potential took the relaxation's first steps, and DFT finished it. No distortion of lower symmetry was looked for, except any that an order of spins or orbitals brings, so the crystal may be unstable against one.", "The hull is built from a list of measured and predicted phases of these elements, in the same method. Most of those were relaxed by a learned potential and then loosely by DFT, which in a few left the potential's cell as it was.", "A label such as In1 counts that element's sites, in the structure's order.", "Our list of phases has no other structure of this formula, so none was compared.", "The gap in r²SCAN is typically 20 to 30% too narrow, by our tests."], "structure": {"cell": {"a": 9.419, "c": 11.254}, "sites": [["Rb", "8b", 0.0169, 0.3148, 0.4561], ["In", "4a", 0.1525, 0.1525, 0], ["In", "4a", 0.5984, 0.5984, 0], ["H", "8b", 0.0513, 0.8815, 0.6544], ["P", "8b", 0.1597, 0.6847, 0.4964], ["O", "8b", 0.0023, 0.3277, 0.0099], ["O", "8b", 0.0118, 0.046, 0.124], ["O", "8b", 0.0372, 0.2795, 0.7182], ["O", "8b", 0.1994, 0.7854, 0.3925], ["O", "8b", 0.225, 0.7486, 0.6109]], "relaxed_in": "r²SCAN", "before_relaxation": {"source": "a measured one from the Crystallography Open Database", "space_group": "P4_32_12", "cell": {"a": 9.4, "c": 11.179}, "sites": [["Rb", "8b", 0.016, 0.3166, 0.4537], ["In", "4a", 0.1528, 0.1528, 0], ["In", "4a", 0.5998, 0.5998, 0], ["H", "8b", 0.0367, 0.8801, 0.6547], ["P", "8b", 0.1604, 0.685, 0.4964], ["O", "8b", 0.0022, 0.3279, 0.0109], ["O", "8b", 0.0143, 0.0454, 0.1258], ["O", "8b", 0.0372, 0.2787, 0.7183], ["O", "8b", 0.2012, 0.785, 0.3919], ["O", "8b", 0.2239, 0.7475, 0.611]]}}, "values": {"formation_energy_eV_per_atom": -2.119, "energy_above_hull_meV_per_atom": 0, "cohesive_energy_eV_per_atom": 4.68, "band_gap_eV": 4.28, "gap_is_direct": true, "least_direct_gap_eV": 4.28, "density_g_per_cm3": 4.16, "volume_Å3_per_atom": 13.87, "magnetic_order": "none", "dimensions_of_bonding": 3, "is_polar": false, "nearest_neighbours_Å": {"H–O": 0.97, "P–O": 1.54, "In–O": 2.13, "Rb–O": 2.77}, "neighbours": {"Rb": "9 O at 2.77 to 3.43 Å [1 more O at 3.90 Å]", "In1 and In2": "6 O at 2.13 to 2.18 Å [InO₆ octahedron, angles 80 to 101°]", "H": "1 O at 0.97 Å, facing 1 O at 2.12 Å (O–H···O 144°)", "P": "4 O (2 at 1.54 and 2 at 1.55 Å)", "O1": "1 P at 1.54 Å, 1 In at 2.18 Å (P–O–In 126°) and 2 Rb at 3.32 and 3.43 Å", "O2": "1 H at 0.97 Å, 2 In at 2.13 and 2.17 Å (In–O–In 119°) and 1 Rb at 3.26 Å", "O3": "1 P at 1.54 Å, 1 In at 2.16 Å (P–O–In 143°) and 2 Rb at 2.84 and 2.98 Å", "O4": "1 P at 1.55 Å, 1 In at 2.16 Å (P–O–In 140°) and 3 Rb (1 at 2.91, 1 at 2.97 and 1 at 3.29 Å)", "O5": "1 P at 1.55 Å, 1 In at 2.15 Å (P–O–In 131°) and 1 Rb at 2.77 Å"}, "shortest_distances_of_other_pairs_Å": {"Rb–P": 3.49, "In–In": 3.71, "Rb–In": 3.75, "Rb–Rb": 3.75}, "lowest_mixture_of_other_formulas": [{"formula": "Rb3In3(PO4)4", "space_group": "C2/c", "share_of_atoms": 0.481, "formation_energy_eV_per_atom": -2.344, "structure_is_by_analogy": true}, {"formula": "In(OH)3", "space_group": "R-3", "share_of_atoms": 0.259, "formation_energy_eV_per_atom": -1.374, "structure_is_from": "the Materials Project"}, {"formula": "Rb3In(PO4)2", "space_group": "P2_1/c", "share_of_atoms": 0.259, "formation_energy_eV_per_atom": -2.374, "structure_is_from": "the Materials Project"}], "energy_above_that_mixture_meV_per_atom": -19}, "measured": ["Measured at an unlisted temperature: a = 9.400 Å and c = 11.179 Å (Dalton Transactions, page 815, 1996; COD 9012105). The relaxed volume is 1.1% larger. In the measured cell, the relaxed fractional coordinates put every atom but H within 0.04 Å of its measured place, and every H within 0.14 Å. A measured place of H is often rough, above all where it was found with X-rays, which hardly see H and put it too near the atom that it is bonded to.", "Measured on RbIn(OH)PO4 (tetragonal): density 4.2 g/cm³ (calculated from X-ray cell).", "Measured: volume 13.72 Å³/atom (diffraction)."], "notes_on_the_results": {"notes": ["Through its 6 O, each In shares corners with 2 In (In–O–In 119°) and 4 P. Through its 4 O, P shares corners with 4 In. That count leaves out Rb.", "The formation energy is relative to bcc Rb, tetragonal In, H₂ molecules, black P (measured enthalpies usually start from red P or else from white P, which lies higher) and O₂ molecules.", "The relaxed crystal is itself among the listed phases, one from the Materials Project, and the Materials Project or the COD lists a sample in its space group.", "No moments survive from a start with parallel spins.", "The band gap is direct, at Γ."]}, "run_times": {"relaxation_and_ground_state": ["The learned potential PET-MAD, first guess at the structure, which DFT may not use (72 atoms): 18 s on 4 vCPUs (AMD EPYC).", "r²SCAN single point, 2 runs (72 atoms): 18 s (36 k-points) and 27 s (18 k-points, spin-polarised) on 16 vCPUs (AMD EPYC).", "r²SCAN relaxation (72 atoms, 18 k-points, 5 steps): 31 s on 16 vCPUs (AMD EPYC).", "r²SCAN single point with band energies, 3 runs (72 atoms, 18 k-points): from 20 s (bands at 8 k-points) to 26 s (bands at 15 k-points) on 16 vCPUs (AMD EPYC), summing to 71 s.", "Together these used 40 vCPU-minutes."]}}